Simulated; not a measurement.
{"formula": "CuZn3", "space_group": "Pmm2", "property": "relaxed structure and formation energy", "method": {"name": "r²SCAN", "program": "dft", "known_error": "On alloys and other crystals with few anions or none in our tests, it missed measured formation enthalpies by 0.05 eV per atom and volumes by 1.5% on average. Its competing phases and elements may have used any of our builds. Put on one zero, their energies agreed within 0.13 meV per atom in nine of ten, but about one magnetic run in fifty ended in another state."}, "notes": ["A learned potential took the relaxation's first steps, and DFT finished it. No distortion of lower symmetry was looked for, except any that an order of spins or orbitals brings, so the crystal may be unstable against one.", "The hull is built from a list of measured and predicted phases of these elements, in the same method. Most of those were relaxed by a learned potential and then loosely by DFT, which in a few left the potential's cell as it was.", "In our tests the cohesive energies of 22 transition metals missed by 0.4 eV per atom on average, and a compound carries its elements' errors in proportion.", "The states at the Fermi level are averaged over about 0.1 eV.", "A label such as Zn1 counts that element's sites, in the structure's order.", "The formation energy is relative to fcc Cu and hcp Zn."], "values": {"formation_energy_eV_per_atom": -0.074, "energy_above_hull_meV_per_atom": 15, "cohesive_energy_eV_per_atom": 2.15, "band_gap_eV": 0.0, "states_at_fermi_level_per_eV_per_atom": 0.21, "unenhanced_sommerfeld_coefficient_mJ_per_K2_per_mol_of_atoms": 0.49, "density_g_per_cm3": 8.19, "volume_Å3_per_atom": 13.16, "magnetic_order": "none", "dimensions_of_bonding": 3, "is_polar": true, "nearest_neighbours_Å": {"Cu–Zn": 2.6, "Zn–Zn": 2.63}, "neighbours": {"Cu": "10 Zn (2 at 2.60, 4 at 2.61 and 4 at 2.68 Å) and 2 Cu at 2.70 Å [anticuboctahedron]", "Zn1": "2 Cu at 2.60 Å and 10 Zn (6 at 2.63, 2 at 2.70 and 2 at 2.73 Å) [anticuboctahedron]", "Zn2": "8 Zn (6 at 2.63 and 2 at 2.70 Å) and 4 Cu at 2.68 Å [anticuboctahedron]", "Zn3": "4 Cu at 2.61 Å and 8 Zn (4 at 2.63, 2 at 2.70 and 2 at 2.73 Å) [anticuboctahedron]"}, "lowest_mixture_of_other_formulas": [{"formula": "Cu17Zn35", "space_group": "P1", "share_of_atoms": 0.619, "formation_energy_eV_per_atom": -0.115, "structure_is_from": "the Materials Project"}, {"formula": "CuZn7", "space_group": "P-6m2", "share_of_atoms": 0.381, "formation_energy_eV_per_atom": -0.048, "structure_is_from": "Alexandria"}], "energy_above_that_mixture_meV_per_atom": 15}, "measured": ["Measured on CuZn3 (phase not stated): formation enthalpy -30.1 kJ/mol, or -0.0781 eV/atom (298 K).", "Measured on CuZn3 (phase not stated): formation enthalpy -30.1 kJ/mol (298 K)."], "structure": {"cell": {"a": 2.703, "b": 4.212, "c": 4.626}, "sites": [["Cu", "1a", 0, 0, 0], ["Zn", "1b", 0, 0.5, 0.3278], ["Zn", "1c", 0.5, 0, 0.5009], ["Zn", "1d", 0.5, 0.5, 0.8404]], "relaxed_in": "r²SCAN", "before_relaxation": {"source": "a calculated one from the Alexandria database", "space_group": "Pmm2", "cell": {"a": 2.713, "b": 4.298, "c": 4.747}, "sites": [["Cu", "1a", 0, 0, 0], ["Zn", "1b", 0, 0.5, 0.326], ["Zn", "1c", 0.5, 0, 0.502], ["Zn", "1d", 0.5, 0.5, 0.8409]]}}, "notes_on_the_results": {"notes": ["Another structure of this formula, one from the Materials Project in space group P6_3/mmc, lies 15 meV per atom below the crystal. That structure has a formation energy of −0.089 eV per atom and 13.1 Å³ per atom, and is listed with 8 atoms in its primitive cell. On its own mesh of k-points, that structure's gap is zero in r²SCAN.", "No lower state came from starting with parallel spins."]}, "run_times": {"relaxation_and_ground_state": ["The learned potential PET-MAD, first guess at the structure, which DFT may not use (4 atoms): 12 s on 4 vCPUs (AMD EPYC).", "r²SCAN single point, 4 runs (4 atoms): from 6 s (600 k-points, light settings) to 12 s (600 k-points, spin-polarised, light settings) on 4 vCPUs (Intel Xeon), summing to 36 s.", "r²SCAN relaxation (4 atoms, 672 k-points, 5 steps): 48 s on 4 vCPUs (Intel Xeon).", "r²SCAN relaxation (4 atoms, 3,740 k-points, 6 steps): 17 s on 16 vCPUs (Intel Xeon).", "r²SCAN single point with band energies (4 atoms, 840 k-points, bands at 624 k-points): 25 s on 4 vCPUs (Intel Xeon).", "Together these used 13 vCPU-minutes."]}}